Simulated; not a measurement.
{"formula": "CoAuGe2", "space_group": "R-3m", "property": "magnetic ground state among collinear orders", "method": {"name": "r²SCAN", "program": "dft", "known_error": "On metals of V to Ni other than oxides and halides in our tests, it told rightly whether a magnet has a net moment or is an antiferromagnet in 82 of 96, made strong magnets' net moments 14% too large on average, and gave moments to 13 of 22 that have no magnetic order. Its competing phases and elements may have used any of our builds. Put on one zero, their energies agreed within 0.13 meV per atom in nine of ten, but about one magnetic run in fifty ended in another state."}, "notes": ["The moments are spins alone, and a site's is that within a sphere whose radius is about 0.4 of its atom's shortest bond.", "The values with spin–orbit coupling rest on a further run, with no atom moved and the spins started along c. All the others leave it out.", "r²SCAN puts the magnetic metals Cr, Fe and Co too low in energy beside many of their compounds, so one that has been made can seem unstable, most of all where that element is among its competing phases.", "Plain r²SCAN's moments in the antiferromagnetic metals that we tested were about right where the measured ones are large, but 1 to 2 μB too high where those are about 2 μB or less. Plain r²SCAN also gives moments, small or large, to many metals that have no magnetic order."], "caution": "Some of these results are doubtful; see the notes after them.", "values": {"magnetic_order": "antiferromagnetic", "kind_of_order_is_decided_in_this_method": true, "net_moment_μB_per_formula_unit": 0.0, "site_moments_μB": {"Co": [1.04, -1.04]}, "with_spin_orbit": {"sizes_of_spin_moments_μB": {"Co": 1.02}}, "without_it_on_the_same_k_points": {"sizes_of_spin_moments_μB": {"Co": 1.04}}, "list_of_orders": [{"order": "the ground state's order (spins opposed in none of the Co–Co pairs at 2.98 Å and all at 8.56 Å)", "energy_meV_per_magnetic_atom": -6.3}, {"order": "spins opposed in none of the Co–Co pairs at 2.98 Å and half at 8.56 Å", "energy_meV_per_magnetic_atom": -3.1}, {"order": "parallel spins", "energy_meV_per_magnetic_atom": 0}, {"order": "spins opposed in 1/3 of the Co–Co pairs at 2.98 Å and 5/6 at 8.56 Å", "energy_meV_per_magnetic_atom": 42}]}, "structure": {"cell": {"a": 2.974, "c": 25.179}, "sites": [["Co", "3a", 0, 0, 0], ["Au", "3b", 0, 0, 0.5], ["Ge", "6c", 0, 0, 0.4008]], "relaxed_in": "r²SCAN", "starting_structure": "a calculated one from the Alexandria database"}, "ground_state": {"method": "r²SCAN", "program": "dft", "energy_above_hull_meV_per_atom": 144}, "notes_on_the_results": {"notes": ["By their coarse meshes of k-points, the list's energies can be several meV off.", "Spins are parallel out to 7.87 Å, and opposed in all of the Co–Co pairs at 8.57 Å and in none at 8.92 Å. The spins form alternating (001) layers, 8.4 Å apart.", "This is the lowest state found from nine collinear starts. The list's distances and energies, per Co, are from rougher runs with fewer k-points, on the structure relaxed from parallel spins. With the two compared states relaxed and with the full k-points, this state lies 5.8 meV per Co below parallel spins. The list leaves out further states, from +43 up."]}}